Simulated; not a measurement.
{"film": "amorphous In–Ga oxide (In:Ga = 1:1)", "defect": "one added H", "method": "Plane-wave PAW DFT in VASP 6.6.1, with the potentials In_d, Ga_d_GW, Zn, O and H, at 450 eV, in a periodic amorphous cell of about 72 metal atoms, made self-consistent at the one k-point (¼, ¼, ¼). Each run begins with a rough one in PBEsol, which in a charged cell gives a BRMIX warning, as it starts from neutral atoms. Every run is a single point at a structure that r²SCAN relaxed in our DFT code, in a cell that a learned potential had quenched. A defect's structure is a minimum from a search about one site. It needn't be the lowest there, nor its charge the stable one. The cell has one defect for about 100 O, and a uniform background cancels any charge. Its O are matched to the perfect film's by the least movement, which also names any vacant site, and a distance from the defect is from the nearest of that site and its H. r²SCAN and LAK are meta-GGAs, and HSE06 is a screened hybrid. A quadrupole coupling, as NMR sees it, is C_Q = eQV_zz/h, where V_zz is the largest principal value in size of the electric field gradient at the nucleus, with the atoms at rest and no spin. η is that tensor's asymmetry, from 0 to 1, and near 1 the sign of C_Q means little. Q is 2.85783 for ²H, −25.58 for ¹⁷O, 772 for ¹¹⁵In, 107 for ⁷¹Ga and 122 for ⁶⁷Zn, in mb (Pyykkö, Mol. Phys. 116, 1328, 2018), the last good to 8%. The cores are frozen, so their polarisation is left out. The atoms described are any H, any hydroxyl's O, the nearest metal to any H on metal and, where electrons are trapped, the nearby metal or pair of metals whose spheres gain most s electrons in r²SCAN. Beside an H, those must also match the metals that hold the electrons in our DFT code. If that leaves no O or no metal, the most changed one is added, which is that within 4 Å whose 1s level the defect moves most, up or down. In, Ga and Zn count as bonded to O within 2.65, 2.35 and 2.5 Å, and to H within 2.45, 2.2 and 2.25, and H to O within 1.3.", "film's_making": "The film is modelled by 8 cubic, periodic and stoichiometric cells of 180 atoms, with no surface and no hydrogen of their own. A learned potential cooled each from a melt, at 10 K/ps from 1,900 to 700 K, at no pressure. r²SCAN relaxed the cells to zero pressure, though a cube keeps a shear stress of about 1 GPa, and aged them: it put a vacancy (neutral, and +2) or a proton at each O, or a hydride beside each metal atom, relaxed, undid that and relaxed again, and kept any form that was over 0.04 eV lower with no O–O or metal–metal bond. A wider search can still find lower ones. A sputtered or ALD film isn't made so, and its structure may differ.", "known_errors": "Against PySCF's r²SCAN with all electrons in 11 small molecules, the gradients at In, Ga and Zn were on average 10 to 12% too small with the usual potentials, and 2 to 4% with semicore ones, which free the next s and p shells. With either they were about 4% too small at O, and 3% too large at H. In four cells of amorphous InGaZnO₄, semicore potentials raised In's by 10%, Ga's by 9% and Zn's by 4%. No value here is corrected for that. In five defects' cells with the usual potentials, a cutoff of 600 eV or four k-points moved an element's in r²SCAN by under 1% on average. No larger cell was tried, and no second code has repeated a film.", "lab_check": "Against seven measured couplings of Zn, Ga and O in crystalline oxides and hydroxides, r²SCAN's median miss was 20%, which misses our bar of 15%, LAK's 20% and HSE06's 18%. r²SCAN's were 20 to 26% too small at three Ga, 43% at the one Zn, and up to 17% too large at three O. With semicore potentials, which we tried afterwards, its median miss was 18%. We found none at In or H, or in a film.", "series": "Quadrupole couplings: added H atoms in amorphous In–Ga oxide (In:Ga = 1:1)", "cell": {"name": "cell 2, site 133", "atoms_with_no_defect": "In36 Ga36 O108", "side_Å": 13.21, "film's_density_g/cm³": 6.02}, "charge": "−1", "hydrogen_is": "a hydroxyl", "atoms_within_4_Å_of_the_defect_or_described_below,_by_their_numbers_in_this_cell,_xyz_in_Å": "H 180: 0.00 0.00 0.00; O 135: 0.92 0.05 0.39; O 145: -1.44 0.07 -0.56; Ga 37: -1.31 1.90 -0.77; Ga 50: 1.12 -1.01 1.92; Ga 61: 1.88 1.75 0.23; O 137: 0.10 2.73 0.17; O 100: 0.85 -2.56 0.83; O 157: 1.77 1.48 -1.77; In 6: -1.32 -1.21 -2.34; O 131: 0.80 -1.02 -2.74; In 26: -2.84 -0.49 1.17; In 24: 2.67 -0.42 -1.76; Ga 51: -0.86 -3.10 0.28; O 173: -1.80 -2.31 1.62; O 133: 1.90 1.75 2.20; O 174: -2.14 -2.55 -1.07; O 138: -1.03 2.20 -2.60; O 120: 0.20 -1.00 3.46; O 93: 3.54 0.73 0.00; O 85: 2.93 -1.30 1.73; In 3: 0.40 0.89 -3.69; In 10: 0.34 3.11 2.42; In 2: -3.03 2.41 1.98", "about_this_form": ["In r²SCAN this form's highest filled level lies over the conduction edge or within 0.3 eV of it, so in a larger cell the band may take its electrons.", "Its H is bonded as at charge +1, and metals nearby trap the two further electrons. Except in Ga-rich films with no In, such forms nearly always lie over their site's form at +1 in HSE06, even with the Fermi level at the conduction edge.", "The film doesn't go back once this defect is undone, so its changes include a lasting rearrangement."], "nuclei": [{"nucleus": "²H of atom 180", "is": "a hydroxyl's H", "neighbours_(and_how_many_O_each_metal_has)": "nearest O at 1.002 and 1.55 Å; its O has Ga at 1.88 Å (4 O), Ga at 1.96 Å (6 O)", "C_Q_MHz": {"r²SCAN": 0.177, "LAK": 0.173, "HSE06": 0.177}, "η": {"r²SCAN": 0.11, "LAK": 0.12, "HSE06": 0.11}}, {"nucleus": "¹⁷O of atom 135", "is": "a hydroxyl's O", "neighbours_(and_how_many_O_each_metal_has)": "Ga at 1.88 Å (4 O), Ga at 1.96 Å (6 O); H at 1.002 Å", "from_the_defect_Å": 1.0, "in_the_perfect_film": "In at 2.12 Å (5 O), In at 2.19 Å (6 O), In at 2.22 Å (6 O), Ga at 2.22 Å (5 O)", "moved_from_there_Å": 3.3, "in_the_perfect_film_in_r²SCAN": {"C_Q_MHz": 3.07, "η": 0.58}, "C_Q_MHz": {"r²SCAN": 5.17, "LAK": 5.06, "HSE06": 5.3}, "η": {"r²SCAN": 0.58, "LAK": 0.69, "HSE06": 0.56}}, {"nucleus": "¹¹⁵In of atom 2", "is": "a metal with a share of the trapped electrons", "neighbours": "O at 2.10, 2.17, 2.40 and 2.64 Å; nearest metal In at 3.02 Å", "from_the_defect_Å": 4.35, "in_the_perfect_film": "O at 2.04, 2.10, 2.12, 2.23 and 2.32 Å; nearest metal In at 3.20 Å", "moved_from_there_Å": 0.92, "s_electrons_gained_in_r²SCAN": 0.2, "in_the_perfect_film_in_r²SCAN": {"C_Q_MHz": -261, "η": 0.91}, "C_Q_MHz": {"r²SCAN": 280, "LAK": 287, "HSE06": 297}, "η": {"r²SCAN": 0.46, "LAK": 0.51, "HSE06": 0.48}}, {"nucleus": "¹¹⁵In of atom 26", "is": "a metal with a share of the trapped electrons", "neighbours": "O at 2.14, 2.16, 2.30, 2.31 and 2.38 Å; nearest metal In at 3.02 Å", "from_the_defect_Å": 3.11, "in_the_perfect_film": "O at 2.13, 2.15, 2.19, 2.20, 2.27 and 2.58 Å; nearest metal Ga at 3.11 Å", "moved_from_there_Å": 0.27, "s_electrons_gained_in_r²SCAN": 0.06, "in_the_perfect_film_in_r²SCAN": {"C_Q_MHz": -172, "η": 0.43}, "C_Q_MHz": {"r²SCAN": -231, "LAK": -225, "HSE06": -241}, "η": {"r²SCAN": 0.55, "LAK": 0.55, "HSE06": 0.55}}], "other_atoms_within_4_Å": {"columns": "the atom (and its neighbours), its distance from the defect in Å, C_Q in MHz in the perfect film in r²SCAN, the same here in r²SCAN, LAK and HSE06, and η here in r²SCAN", "rows": ["O 145 (In2Ga) 1.55 4.73 4.07 3.77 4.23 0.23", "Ga 37 (4 O, was 5 O) 2.44 15.1 8.7 8.8 9.0 0.40", "Ga 50 (4 O) 2.44 -21.9 -25.9 -26.1 -27.1 0.53", "Ga 61 (6 O, was 5 O) 2.58 14.0 -4.1 -4.2 -4.3 0.24", "O 137 (InGa3) 2.74 3.39 -3.35 -3.19 -3.47 0.57", "O 100 (Ga3) 2.82 4.33 4.90 4.52 5.14 0.58", "O 157 (In2Ga2) 2.91 3.45 2.85 2.71 2.97 0.17", "In 6 (5 O) 2.94 337 -348 -344 -367 0.61", "O 131 (In3Ga) 3.03 -2.53 -2.12 -1.95 -2.27 0.34", "In 24 (5 O) 3.23 -223 -251 -250 -266 0.40", "Ga 51 (4 O) 3.23 26.9 41.4 41.4 42.8 0.67", "O 173 (In2Ga) 3.35 5.12 5.23 4.92 5.43 0.52", "O 133 (In2Ga, was InGa2) 3.39 4.56 4.36 4.05 4.57 0.31", "O 174 (In2Ga) 3.49 5.77 5.52 5.14 5.77 0.22", "O 138 (In2Ga2) 3.56 3.82 3.95 3.78 4.03 0.25", "O 120 (In2Ga) 3.61 5.72 5.75 5.37 6.00 0.96", "O 93 (In2Ga2) 3.62 -0.69 0.73 0.78 -0.66 0.79", "O 85 (Ga3) 3.64 5.43 6.03 5.74 6.15 0.33", "In 3 (6 O) 3.82 -319 -355 -352 -374 0.41", "In 10 (5 O, was 6 O) 3.95 190 -301 -298 -322 0.12"]}, "run_times": ["r²SCAN ground state, with core levels and field gradients, in VASP, 2 runs (180 to 181 atoms): 407 to 758 s each on 16 vCPUs (AMD EPYC).", "LAK ground state, with core levels and field gradients, in VASP (181 atoms): 1,172 s on 16 vCPUs (AMD EPYC).", "HSE06 ground state, with core levels and field gradients, in VASP (181 atoms): 2,707 s on 16 vCPUs (Intel Xeon)."]}